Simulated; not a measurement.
{"formula": "Ca3Rh2P3", "space_group": "Cmcm", "property": "optical response and colour of a metal", "method": {"name": "r²SCAN", "program": "dft", "known_error": "In our tests on 21 metals, its reflectance near 633 nm missed the measured one by 4 percentage points in the median, but by 19 to 28 in copper, TiN and AuAl₂, and in an earlier test by 38 in VN."}, "notes": ["The spectrum is that of independent particles, without local fields or spin–orbit coupling. The free electrons' damping isn't calculated, but taken as 0.1 eV. The transitions between bands are smeared by 0.1 eV, and their lifetimes, which would smooth peaks and dips, are left out.", "A reflectance is a flat surface's at normal incidence, and the colour is that of its mirror reflection in daylight. They and ε are means over polarisations. The film is free-standing and has that mean ε, and the sunlight is AM1.5G. The sphere is far smaller than the wavelength, and a value for a range is a mean over photon energy.", "The lowest plasmon is taken as the first energy at which ε₁ rises through zero with an ε₂ under 2, or under 5 if that zero is sharp. The strongest peak of energy loss can lie far higher. Over 8 eV ε₁ often grazes zero, so the plasmon can be many eV wide, and another zero could have counted. Its energy hasn't been tested against measurement."], "values": {"unscreened_plasma_energy_of_free_electrons_eV": 2.17, "least_unscreened_plasma_energy_over_polarisations_eV": 1.26, "polarisation_of_plasmon_and_onset": "along a", "lowest_plasmon_eV": 16.31, "interband_onset_eV": null, "reflectance_percent": {"450 nm": 35, "550 nm": 37, "633 nm": 43, "650 nm": 44}, "permittivity_at_633_nm": {"ε1": 1.0, "ε2": 11}, "interband_ε2": {"0.5 eV": 21, "0.75 eV": 24, "1 eV": 24, "1.25 eV": 16, "1.5 eV": 14, "2 eV": 9.6, "3 eV": 7.7, "5 eV": 7.1}, "colour_CIELAB": {"L*": 67, "a*": 4, "b*": 3, "C*": 5}, "sunlight_absorbed_by_an_opaque_piece_percent": 56, "daylight_through_a_10_nm_film_percent": 42, "width_of_hyperbolic_range_eV": 0.0, "absorption_of_a_small_sphere_in_water_um2_per_um3": {"400 to 700 nm": 18, "700 to 1350 nm": 7.4}, "mean_interband_ε2_from_800_to_2500_nm": 20}, "structure": {"cell": {"a": 4.092, "b": 10.847, "c": 13.821}, "sites": [["Ca", "4c", 0, 0.1594, 0.25], ["Ca", "8f", 0, 0.429, 0.113], ["Rh", "8f", 0, 0.2768, 0.5699], ["P", "4c", 0, 0.8453, 0.25], ["P", "8f", 0, 0.1231, 0.048]], "relaxed_in": "r²SCAN", "starting_structure": "a calculated one from the Alexandria database"}, "ground_state": {"method": "r²SCAN", "program": "dft", "energy_above_hull_meV_per_atom": 95, "magnetic_order": "none"}, "notes_on_the_results": {"notes": ["The free electrons' plasma energy is 2.17 eV (2.9 along a, 1.3 along b and 2.0 along c). The plasmon is given for light polarised along a, where the crystal conducts best. That polarisation's ε₁ first rises through zero at 0.89 eV, but with an ε₂ of 20 that is too damped to count as a plasmon. The lowest zero that is sharp, or has little loss, is the plasmon at 16.31 eV.", "Up to 8 eV, the mean ε₂ of the transitions between bands has local peaks of 29 at 0.9 eV and 9.2 at 4.3 eV. For light polarised along a, the ε₂ of the transitions between bands is already over 1 at 0.3 eV, the lowest energy that is looked at, so no onset is given. A clear window, in which it stays under 1 just above the plasmon, is looked for only where the plasmon lies under 5 eV.", "At 633 nm, by axis, ε is 7.2 + 9.4i along a, −3.8 + 13i along b and −0.27 + 9.5i along c. Depending on the polarisation, it reflects 35% along a, 53% along b and 42% along c, a contrast of 18 points.", "Between 0.5 and 5 eV, a small sphere of it in water absorbs with its most prominent peak at 3.07 eV, where its cross-section for each volume is 26 μm² per μm³ and ε is 0.27 + 7.5i for the polarisation that absorbs most. By 5 eV that cross-section has risen further, to 56. The sphere's plasmon needs ε₁ near −3.5 and a small ε₂.", "From 6.27 eV to 8 eV, the highest that is looked at, ε₁ is negative for one polarisation and positive for another, and that is the widest of several such stretches. But to count as hyperbolic it has to be larger in size than ε₂ in both, and no such range is 0.05 eV wide. Within that stretch it comes nearest at 7.56 eV, where ε is 0.24 + 5.0i along a, −0.56 + 4.3i along b and 0.61 + 3.9i along c."]}, "run_times": {"this_property": ["r²SCAN single point with independent-particle optics (16 atoms, 192 k-points, 220 bands, k·p interpolation between the k-points): 6.0 min on 4 vCPUs (Intel Xeon)."]}}